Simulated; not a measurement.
{"formula": "AmTc2O8", "space_group": "P-3m1", "property": "magnetic ground state among collinear orders", "method": {"name": "r²SCAN+rVV10", "program": "dft", "known_error": "On compounds of Ce, Yb and the actinides in our tests, it told rightly whether a magnet has a net moment or is an antiferromagnet in 29 of 41, and gave moments to 30 of 43 that have no magnetic order."}, "notes": ["The moments are spins alone, and a site's is that within a sphere whose radius is about 0.4 of its atom's shortest bond.", "A label such as O1 counts that element's sites, in the structure's order.", "The values with spin–orbit coupling rest on a further run, with no atom moved and the spins started along c. All the others leave it out.", "The polarisation is averaged over about 0.1 eV.", "Nearly all the compounds of Am from which the hull is built are copies of like elements' compounds, so a missing competing phase is likelier than usual.", "A partly filled 5f shell has several states in r²SCAN, and a calculation can end in one that is up to 0.1 eV per atom above the lowest, with another gap and another ranking of the magnetic orders. In our tests against measurement, r²SCAN bound trivalent americium too weakly, by about 0.8 eV for each Am atom, and tetravalent by 0.4. So it can make americium divalent where it really isn't.", "The moments on americium are the spins alone, without the orbital moment. In trivalent americium, the usual kind, the orbital moment cancels the spin, so americium may really have no moment.", "Without a U, r²SCAN+rVV10 can turn an insulating oxide or halide with moments into a metal.", "r²SCAN+rVV10 can give a metal moments that are too large, or that the real one lacks, and can choose the wrong order."], "caution": "Some of these results are doubtful; see the notes after them.", "values": {"magnetic_order": "ferromagnetic", "kind_of_order_is_decided_in_this_method": true, "net_moment_μB_per_formula_unit": 7.0, "magnetisation_T": 0.48, "site_moments_μB": {"Am": 5.61, "Tc": 0.17, "O1": 0.04}, "spin_polarisation_at_fermi_level_percent": 100, "whole_band_gap_of_the_insulating_spin_eV": 3.59, "with_spin_orbit": {"sizes_of_spin_moments_μB": {"Am": 5.37, "Tc": 0.19}, "net_spin_moment_μB_per_formula_unit": 6.82}, "without_it_on_the_same_k_points": {"sizes_of_spin_moments_μB": {"Am": 5.61, "Tc": 0.17}, "net_spin_moment_μB_per_formula_unit": 7.0}, "list_of_orders": [{"order": "parallel spins", "energy_meV_per_magnetic_atom": 0}, {"order": "spins opposed in all of the Am–Am pairs at 4.89 Å and none at 6.32 Å", "energy_meV_per_magnetic_atom": 4.4}, {"order": "spins opposed in all of the Am–Am pairs at 4.89 Å and 2/3 at 6.32 Å", "energy_meV_per_magnetic_atom": 26}, {"order": "spins opposed in none of the Am–Am pairs at 4.89 Å and 2/3 at 6.32 Å", "energy_meV_per_magnetic_atom": 29}]}, "structure": {"cell": {"a": 6.319, "c": 4.891}, "sites": [["Am", "1a", 0, 0, 0], ["Tc", "2d", "1/3", "2/3", 0.3619], ["O", "2d", "1/3", "2/3", 0.7086], ["O", "6i", 0.1818, 0.8182, 0.2535]], "relaxed_in": "r²SCAN+rVV10", "starting_structure": "a guess, made by putting other elements into another crystal's structure, with its cell estimated from like compounds, by learned potentials and a fit to DFT's volumes"}, "ground_state": {"method": "r²SCAN+rVV10", "program": "dft", "energy_above_hull_meV_per_atom": 16}, "notes_on_the_results": {"notes": ["By their coarse meshes of k-points, the list's energies can be several meV off.", "The crystal's relaxation began in space group P-3 with 11 atoms in the primitive cell, and ended within 0.03 Å of the higher symmetry of space group P-3m1.", "The pairs that O bridges at over 140° are Am–O–Tc at 4.06 Å (166°).", "This is the lowest state found from 13 collinear starts. The list's distances and energies, per Am, are from rougher runs with fewer k-points, on the structure relaxed from parallel spins. With the two compared states relaxed and with the full k-points, the best other state lies 4.7 meV per Am higher.", "It is a half-metal, with its gap in the minority spin. r²SCAN puts the filled 5f levels of americium too high and the empty ones too low, which can close a gap, and then makes its magnetic order and spin polarisation unreliable.", "Spin–orbit coupling takes the ground state's density of states at the Fermi level from 0.18 to 0.23 per eV per atom."]}}